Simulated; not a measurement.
{"fragment": "I", "formula": "I", "face": "C54-TiSi₂(131)", "about": "Part of a network of reactions for the thermal atomic layer deposition of TiSi2 on itself. The slab was cut from the crystal at rev-vdW-DF2's lattice (a = 4.805, b = 8.267, c = 8.541 Å), and is 7.5 Å thick, with its lowest 50% of atoms held and Si and Ti outermost. In rev-vdW-DF2 its surface energy is 10% above that of the lowest face that was tried, (111), at chemical potentials midway between those of the film's equilibria with its two neighbouring solids. In rev-vdW-DF2's tests of this slab with Cl, CO and an adatom, a finer k-mesh than the energies' moved an energy of adsorption by up to 0.01 eV (0.8%), a wider cell (where the site was the same) by 0.008 eV (0.5%), and more held layers by 0.01 eV (0.7%), where the percentages are of those energies' mean size. By rev-vdW-DF2's static energies this ending would take up more Si even at the film's Si-poor limit, so a lone fragment here binds to a face that would probably be partly covered. The film is taken to be this form of the crystal, though it may grow in another, or be amorphous.", "method": "Plane-wave PAW DFT. rev-vdW-DF2 made the structures and vibrations, from starts that learned potentials proposed, and r²SCAN+rVV10, optB88-vdW and RPBE are single points on those structures. optB88-vdW is close kin to rev-vdW-DF2, so their agreement shows little, and RPBE has no dispersion, so it binds large fragments too weakly. A star marks what is adsorbed. Each fragment is alone in its cell on a clean face, where a film that grows is crowded and rough. Energies are electronic, with no zero-point energy unless they say so. The slab is Ti24Si48, with its lowest 36 atoms held, in a cell of 1.11 nm² by 22.5 Å, with a dipole correction. Its k-mesh is 2×2 shifted for structures and 3×3 shifted for energies, which are extrapolated from a Gaussian smearing of 0.2 eV. Each energy had a search for lower electronic states. rev-vdW-DF2's also tested for a magnet, and the other methods have spin only where it found one. Free molecules and solids were relaxed in rev-vdW-DF2 too, in cells and meshes of their own, and each method has one cutoff for them and the slab. Atoms count as bonded within 1.22 times the sum of their covalent radii plus 0.1 Å, and hollows of different stacking aren't told apart. Wavenumbers are with the slab held still, so by the reduced mass the stretch of a bond to one of its atoms is too low, by up to about half where that atom is much the lighter.", "search": "The learned potential PET-MAD relaxed 32 starts, which were made by docking it at random sites. Another learned potential relaxed 48 more starts. DFT relaxed 3 of the proposed structures.", "known_errors": ["Against 9 binding energies of H, O and small molecules on Ru, Rh and Ir, derived from measurements, the mean absolute error was 0.33 eV (29% of the mean size) in rev-vdW-DF2, 0.49 (43%) in r²SCAN+rVV10, 0.33 (29%) in optB88-vdW and 0.29 (25%) in RPBE. In rev-vdW-DF2, all of them were too strong. RPBE's error is mostly that of NH₃ and two alkanes, which it binds too weakly or not at all. In rev-vdW-DF2, 7 differences between them of over 0.2 eV (0.61 on average) were 25% off, and 100% had the right sign. So rev-vdW-DF2 missed our pass mark (0.2 eV and 25%, with differences under 50% off and 85% right in sign). Trends between faces are barely tested. No measured case had a halogen, a precursor or a large ligand, or was on Mo or a compound.", "A random 75 early fragments were searched again, about three times as hard and from another seed. In rev-vdW-DF2 that found a state over 0.1 eV lower (3% of a mean formation energy) in 6 of them, by at most 0.8 eV. The larger ones among them had had about 50 to 65 starts on PET-MAD, where later ones have 112."], "adsorption_energy_eV": {"reaction": "I(g) → I*", "unpaired_electrons_in_the_gas": 1, "rev-vdW-DF2": -3.2, "r²SCAN+rVV10": -3.24, "optB88-vdW": -3.24, "RPBE": -2.7, "range": "0.54 eV, 17% of their mean size (0.04 eV without RPBE)", "signs": "agree"}, "formation_energy_eV": {"reaction": "HI(g) → I* + 0.5 H2(g)", "rev-vdW-DF2": -2.07, "r²SCAN+rVV10": -2.15, "optB88-vdW": -2.16, "RPBE": -1.66, "range": "0.50 eV, 25% of their mean size (0.09 eV without RPBE)", "signs": "agree"}, "desorption": {"about": "Whole, by detailed balance with an ideal gas, assuming that every collision sticks with no barrier, on 15 sites a nm². It may react sooner. The adsorbate's atoms vibrate harmonically on a rigid slab, with imaginary modes and those under 50 cm⁻¹ raised to that, which understates the entropy of what is loosely bound.", "°C": [200, 300, 400], "rev-vdW-DF2_zero_point_change_on_adsorbing_eV": 0.01, "free_energy_of_adsorption_at_10_Pa_eV": {"rev-vdW-DF2": [-2.21, -2.01, -1.81], "r²SCAN+rVV10": [-2.25, -2.05, -1.84], "optB88-vdW": [-2.25, -2.05, -1.84], "RPBE": [-1.71, -1.5, -1.3]}, "log10_rate_constant_per_s": {"rev-vdW-DF2": [-19.7, -13.8, -9.7], "r²SCAN+rVV10": [-20.1, -14.2, -10.0], "optB88-vdW": [-20.1, -14.2, -10.0], "RPBE": [-14.3, -9.4, -6.0], "range": [5.8, 4.8, 4.0], "range_without_RPBE": [0.4, 0.4, 0.3]}}, "in_rev-vdW-DF2": {"bonded": "I to 1 Ti", "bonds_to_the_slab_Å": {"I1–Ti(s)": [2.61]}, "bader_charge_e": -0.49, "work_function_eV": {"clean": 4.38, "with_it": 4.87}, "d_band_centre_of_the_bonded_atoms_when_clean_eV": 0.95, "largest_move_of_a_slab_atom_Å": 0.14, "wavenumbers_cm-1": "22 30 132", "poses_and_their_eV_above_it_on_the_structures_mesh": [["I to 1 Ti", 0.0], ["I to 2 Ti", 0.03], ["I to 2 Si and 1 Ti", 0.42]], "structure_Å": "I1 0.00 0.00 2.68; Ti(s) 0.00 -0.12 0.07"}, "run_times": ["a search for a fragment's poses with the learned potential PET-MAD (73 atoms): 60 s on 16 vCPUs (AMD EPYC).", "relaxations with a learned potential, and not DFT (73 atoms): 4 s on one shared H100.", "rev-vdW-DF2 relaxation of a slab, 4 runs (72 to 73 atoms): 31 to 99 s each on 16 vCPUs (AMD EPYC, Intel Xeon).", "rev-vdW-DF2 single point on a slab, with a search for lower electronic states, 4 runs (72 to 73 atoms): 17 to 1,051 s each on 16 vCPUs (AMD EPYC, Intel Xeon).", "r²SCAN+rVV10 single point on a slab, with a search for lower electronic states, 2 runs (72 to 73 atoms): 97 to 195 s each on 16 vCPUs (AMD EPYC).", "optB88-vdW single point on a slab, with a search for lower electronic states, 2 runs (72 to 73 atoms): 41 to 104 s each on 16 vCPUs (AMD EPYC, Intel Xeon).", "RPBE single point on a slab, with a search for lower electronic states, 2 runs (72 to 73 atoms): 38 to 92 s each on 16 vCPUs (Intel Xeon).", "rev-vdW-DF2 force constants of an adsorbate by finite differences in the DFT code (73 atoms): 154 s on 16 vCPUs (Intel Xeon)."]}